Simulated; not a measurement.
{"formula": "TlEr2Cu3S5", "space_group": "Cmcm", "property": "elastic stiffness", "method": {"name": "r²SCAN, from the stresses under strains of about 1% with the atoms relaxed, at 0 K", "program": "our DFT code", "known_error": "In our tests of r²SCAN on semiconductors and insulators without moments, the bulk modulus was typically 6% from the measured one (167 crystals), and the shear modulus 4%, mostly too high (57)."}, "notes": ["The constants are the independent ones, in Voigt's notation, with x along a and y in the plane of a and b.", "The first three moduli are a polycrystal's, as Hill's means of Reuss's and Voigt's bounds, and they give the sound speeds and the Debye temperature. The hydrostatic bulk modulus is a single crystal's, in the limit of zero pressure. The minimum conductivity is Cahill's estimate of what vibrations alone would carry in the same solid fully disordered, at high temperature, and isn't the crystal's.", "An elastically stable crystal can still have unstable vibrations.", "With 4f held in the core, any softening from those electrons' order or their response to a strain is left out. In our tests on 19 such crystals of trivalent lanthanides, eight of them elements, the bulk modulus was typically 4% from the measured one.", "The values leave out spin–orbit coupling.", "The remaining notes are on the crystal's structure and ground state.", "Er is calculated as trivalent, with its 4f electrons held in the core, so their moment and levels are left out. Its PAW file is pslibrary's, regenerated with an added f projector that was set by agreement with VASP.", "r²SCAN puts Cu's and Ag's filled d levels too high, so such a compound's gap is typically 0.6 to 1.1 eV too narrow, and can close.", "The ground state's values with spin–orbit coupling are our DFT code's without it, plus the changes that VASP finds in r²SCAN, since our DFT code can't add it with our PAW files that hold 4f electrons in the core."], "structure": {"cell": {"a": 3.896, "b": 13.742, "c": 16.3}, "sites": [["Tl", "4c", 0, 0.0697, 0.25], ["Er", "8f", 0, 0.1922, 0.5935], ["Cu", "4c", 0, 0.3527, 0.25], ["Cu", "8f", 0, 0.4172, 0.5376], ["S", "4c", 0, 0.7606, 0.25], ["S", "8f", 0, 0.1673, 0.0699], ["S", "8f", 0, 0.4386, 0.1143]], "relaxed_in": "r²SCAN", "starting_structure": "a calculated one from the Materials Project"}, "values": {"bulk_modulus_GPa": 65.2, "shear_modulus_GPa": 34.8, "young_modulus_GPa": 88.6, "poisson_ratio": 0.27, "elastically_stable": true, "elastic_constants_GPa": {"C11": 137, "C12": 51.1, "C13": 23.1, "C22": 110, "C23": 35.4, "C33": 123, "C44": 27.2, "C55": 31.2, "C66": 33.5}, "density_g_per_cm3": 6.77, "hydrostatic_bulk_modulus_GPa": 65.0, "bulk_modulus_bounds_GPa": [65.0, 65.4], "shear_modulus_bounds_GPa": [33.9, 35.7], "universal_anisotropy_index": 0.28, "bulk_over_shear_modulus": 1.87, "young_moduli_along_x_y_z_GPa": [113, 84.4, 111], "linear_compressibilities_along_x_y_z_per_TPa": [4.38, 5.21, 5.81], "longitudinal_sound_speed_km_per_s": 4.06, "transverse_sound_speed_km_per_s": 2.27, "mean_sound_speed_km_per_s": 2.52, "debye_temperature_K": 277, "minimum_lattice_thermal_conductivity_W_per_m_K": 0.65}, "ground_state": {"method": "r²SCAN", "program": "our DFT code", "energy_above_hull_meV_per_atom": 0, "magnetic_order_without_4f_moments": "none"}, "run_times": {"this_property": ["Our DFT code, r²SCAN relaxation in a fixed cell for the elastic constants, 7 runs (22 atoms, 48 k-points): from 12 s (2 steps) to 2.0 min (4 steps) on 16 vCPUs, summing to 4.8 min."]}}